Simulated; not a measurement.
{"formula": "TaCo2", "space_group": "P6_3/mmc", "property": "plasma frequency and Fermi velocity", "method": {"name": "r²SCAN", "program": "The DFT code and BoltzTraP2 26.3.1", "known_error": "In our tests on 28 metals, its plasma frequencies missed the measured ones by 13% in the median and were mostly too high, most of all in the magnets Fe and FeSn, at 1.7 and 2.6 times the measured."}, "notes": ["BoltzTraP2 interpolated the bands from 1820 irreducible k-points. The sums over the Fermi surface are at 300 K, without spin–orbit coupling. The plasma frequency is Drude's, unscreened. All electrons are taken to have one mean free path λ, which isn't calculated. Correlations that make electrons heavier are left out.", "These are the figures of the magnetic order that is given, and can change much with that order.", "The remaining notes are on the crystal's structure and ground state.", "r²SCAN puts the magnetic metals Cr, Fe and Co too low in energy beside many of their compounds, so one that has been made can seem unstable, most of all where that element is among its competing phases.", "r²SCAN can give a metal moments that are too large, or that the real one lacks, and can choose the wrong order."], "caution": "Some of these results are doubtful; see the notes after them.", "values": {"plasma_frequency_eV": 2.67, "rms_fermi_velocity_1e5_m_per_s": 1.83, "resistivity_times_mean_free_path_1e-16_ohm_m2": 14.0, "lowest_plasma_frequency_eV": 2.63, "highest_plasma_frequency_eV": 2.7, "resistivity_times_mean_free_path_along_best_axis_1e-16_ohm_m2": 13.8, "resistivity_times_mean_free_path_along_worst_axis_1e-16_ohm_m2": 14.5, "spin_polarisation_of_current_percent": 16}, "structure": {"cell": {"a": 4.784, "c": 7.765}, "sites": [["Ta", "4f", "1/3", "2/3", 0.0585], ["Co", "2a", 0, 0, 0], ["Co", "6h", 0.8298, 0.6596, 0.25]], "relaxed_in": "r²SCAN", "starting_structure": "a calculated one from the Materials Project"}, "ground_state": {"method": "r²SCAN", "program": "dft", "energy_above_hull_meV_per_atom": 38, "magnetic_order": "ferromagnetic", "kind_of_order_is_decided_in_this_method": false}, "notes_on_the_results": {"notes": ["The plasma frequency is 2.70 eV in the ab plane and 2.63 along c, with a root mean square of 2.67.", "The resistivity times λ is 13.8 × 10⁻¹⁶ Ω m² in the ab plane and 14.5 along c, with a harmonic mean of 14.0.", "The mean plasma frequency is 2.04 eV for the majority spin and 1.73 eV for the minority spin, which add in squares. In these sums the two spins have 0.63 and 0.42 states per eV and atom, with root-mean-square velocities of 1.80 and 1.88 × 10⁵ m/s. With one relaxation time, the current's spin polarisation is 16%, in favour of the majority spin.", "These figures aren't quite converged: between the two densest k-meshes that were used, the lowest, the middle and the highest plasma frequency differ by 0.14, 0.02 and 0.02 eV, and their root mean square by 2%.", "The remaining notes are on the crystal's structure and ground state.", "Another structure of this formula, one built by analogy in space group I4/mmm, lies 16 meV per atom below the crystal.", "The magnetic order is undecided, since the lowest states are too close to rank with confidence."]}, "run_times": {"this_property": ["r²SCAN single point with band energies, 15 runs (12 atoms, 847 k-points, spin-polarised): from 26 s (bands at 56 k-points) to 93 s (bands at 337 k-points) on 16 vCPUs, summing to 11 min.", "BoltzTraP2, band interpolation and Boltzmann transport, 5 runs (12 atoms): from 7 s (26 bands, 56 irreducible k-points) to 42 s (27 bands, 1,820 irreducible k-points) on 4 vCPUs (Intel Xeon), summing to 77 s.", "Together these used 3.0 vCPU-hours."]}}